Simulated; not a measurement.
{"formula": "BaAcNpO6", "space_group": "P-31c", "property": "effective masses", "method": {"name": "r²SCAN without spin–orbit coupling or phonons, as the bare bands' conductivity masses, averaged over each edge's carriers at 300 K", "program": "The DFT code and BoltzTraP2 26.3.1"}, "notes": ["A carrier's mass is the harmonic mean over directions.", "The distance to the next band is the least at one k-point, among the states within 0.1 eV of the edge.", "Values are capped at 50 mₑ. A heavier mass is only rough, and the interpolation's noise can make it far too light.", "In reality an actinide's 5f bands are much changed by spin–orbit coupling and by correlation, which are left out, so the figures for any edge that is made of them are only a rough guide.", "The remaining notes are on the crystal's structure and ground state.", "Where empty 5f levels set the gap, that in r²SCAN can be far narrower than a hybrid functional's, and we haven't tested it against measurement.", "With spin–orbit coupling a gap in r²SCAN is usually too narrow, so it needn't be nearer the real one than the gap without."], "caution": "Some of these results are doubtful; see the notes after them.", "structure": {"cell": {"a": 6.281, "c": 9.809}, "sites": [["Ba", "2b", 0, 0, 0], ["Ac", "2c", "1/3", "2/3", 0.25], ["Np", "2d", "2/3", "1/3", 0.25], ["O", "12i", 0.0554, 0.3996, 0.6411]], "relaxed_in": "r²SCAN", "starting_structure": "a calculated one from the Alexandria database"}, "values": {"electron_mass_mₑ": "over 50", "electron_masses_by_direction_mₑ": {"in the ab plane": "over 50", "along c": "over 50"}, "electron_density_of_states_mass_mₑ": 48, "effective_density_of_conduction_states_at_300_K_per_cm3": 8.3e+21, "conduction_bottom_at": "Γ", "distance_to_the_next_conduction_band_eV": 0.0, "hole_mass_mₑ": 2.2, "hole_masses_by_direction_mₑ": {"in the ab plane": 2.4, "along c": 2.0}, "hole_density_of_states_mass_mₑ": 4.5, "effective_density_of_valence_states_at_300_K_per_cm3": 2.4e+20, "valence_top_at": "M", "distance_to_the_next_valence_band_eV": 0.13}, "ground_state": {"method": "r²SCAN", "program": "dft", "energy_above_hull_meV_per_atom": 109, "magnetic_order": "none"}, "notes_on_the_results": {"notes": ["The conduction band comes within 0.02 eV of its bottom at M too.", "Electrons, whose edge lies at Γ: 2200 mₑ in the ab plane and 660 along c, with a harmonic mean of 1200. Their band comes within 0.02 eV of that edge at M, where the gap counts as direct. Their density-of-states mass, with all bands and valleys, is 47.7 mₑ. At the edge's own wavevector, the next band lies 0.02 eV higher. Among the states within 0.1 eV of the edge, that vertical distance falls to zero.", "The gap of these bands, 1.41 eV, is well under HSE06's with spin–orbit coupling, 2.75, so their edges may be other states than the real ones, or have other shapes."], "on_the_method": {"known_error": "We have no test on bands as narrow as its electrons', whose masses depend strongly on the functional, and whose real carriers often hop as small polarons."}}, "run_times": {"this_property": ["r²SCAN single point with band energies, 5 runs (18 atoms, 48 k-points): from 10 s (bands at 32 k-points) to 44 s (bands at 320 k-points) on 16 vCPUs (Intel Xeon), summing to 2.4 min.", "BoltzTraP2, band interpolation and Boltzmann transport (18 atoms, 8 bands, 227 irreducible k-points): 5 s on 4 vCPUs (Intel Xeon).", "Together these used 38 vCPU-minutes."]}}